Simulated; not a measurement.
{"series": "Grain boundaries in MgO (rock salt): the misorientation of the (111) twin, on other planes through [1-10]", "what_changes": "the plane's inclination to (111)", "about": "These values are gathered from the members' own records, and the series may have further members that aren't given here. A pair of members is compared in the methods that have both. The methods disagree on it if two put it in opposite orders, each by more than any stated margin, and it's otherwise too close to tell if one is within that margin. Signs are counted likewise. A percentage is null where the mean size is within the margin. Agreement between methods doesn't show that they're right.", "quantities": [{"quantity": "the boundary's energy, in J/m²", "methods_and_checks": [{"for": ["0°, Σ3 (111)[1-10] symmetric tilt boundary", "25.2°, Σ3 (441)/(225)[1-10] asymmetric tilt boundary", "29.5°, Σ3 (771)/(113)[1-10] asymmetric tilt boundary", "35.3°, Σ3 (110)/(114)[1-10] asymmetric tilt boundary", "43.3°, Σ3 (55-1)/(117)[1-10] asymmetric tilt boundary", "62.1°, Σ3 (77-5)/(-1 -1 11)[1-10] asymmetric tilt boundary", "70.5°, Σ3 (11-1)/(-1-15)[1-10] asymmetric tilt boundary", "80.0°, Σ3 (55-7)/(-1-13)[1-10] asymmetric tilt boundary", "90°, Σ3 (112)[1-10] symmetric tilt boundary"], "about": "DFT at 0 K in the DFT code, on the lowest form that a search with potentials found, but for any that was set aside. r²SCAN relaxed it, and HSE06 and PBEsol are single points, scaled to their own bulk volumes. The boundary has the crystal's own composition. The parted faces keep the boundary's repeat, or a small multiple of it, with no larger reconstruction, and may keep part of the boundary. A larger repeat or a further search may find a weaker cut. Too few measurements could be compared to pass or fail our energies of oxides' boundaries. The mean error of r²SCAN was 0.83 J/m² for 2 loosely measured polycrystals, MgO and Al₂O₃ (45% of their size). Two or three ordered boundaries stood for each."}, {"for": ["54.7°, Σ3 (22-1)/(001)[1-10] asymmetric tilt boundary"], "about": "DFT at 0 K in the DFT code, on the lowest form that a search with potentials found, but for any that was set aside. r²SCAN relaxed it, and HSE06 and PBEsol are single points, scaled to their own bulk volumes. The boundary has the crystal's own composition. The parted faces keep the boundary's repeat, with no larger reconstruction, and may keep part of the boundary. A larger repeat or a further search may find a weaker cut. Too few measurements could be compared to pass or fail our energies of oxides' boundaries. The mean error of r²SCAN was 0.83 J/m² for 2 loosely measured polycrystals, MgO and Al₂O₃ (45% of their size). Two or three ordered boundaries stood for each."}], "members": [{"member": "0°, Σ3 (111)[1-10] symmetric tilt boundary", "r²SCAN": 0.692, "HSE06": 0.685, "PBEsol": 0.661}, {"member": "25.2°, Σ3 (441)/(225)[1-10] asymmetric tilt boundary", "r²SCAN": 1.773, "HSE06": 1.732, "PBEsol": 1.66}, {"member": "29.5°, Σ3 (771)/(113)[1-10] asymmetric tilt boundary", "r²SCAN": 1.913, "HSE06": 1.867, "PBEsol": 1.796}, {"member": "35.3°, Σ3 (110)/(114)[1-10] asymmetric tilt boundary", "r²SCAN": 2.082, "HSE06": 2.029, "PBEsol": 1.953}, {"member": "43.3°, Σ3 (55-1)/(117)[1-10] asymmetric tilt boundary", "r²SCAN": 2.283, "HSE06": 2.221, "PBEsol": 2.148}, {"member": "54.7°, Σ3 (22-1)/(001)[1-10] asymmetric tilt boundary", "r²SCAN": 2.45, "HSE06": 2.361, "PBEsol": 2.311}, {"member": "62.1°, Σ3 (77-5)/(-1 -1 11)[1-10] asymmetric tilt boundary", "note": "Few or none of the search's random starts led straight to this form, so a lower one may well exist.", "r²SCAN": 2.56, "HSE06": 2.477, "PBEsol": 2.417}, {"member": "70.5°, Σ3 (11-1)/(-1-15)[1-10] asymmetric tilt boundary", "r²SCAN": 2.567, "HSE06": 2.476, "PBEsol": 2.424}, {"member": "80.0°, Σ3 (55-7)/(-1-13)[1-10] asymmetric tilt boundary", "r²SCAN": 2.474, "HSE06": 2.376, "PBEsol": 2.345}, {"member": "90°, Σ3 (112)[1-10] symmetric tilt boundary", "note": "On average its cut runs about 2 Å to one side of the boundary's plane, so one face may keep most or all of the boundary.", "r²SCAN": 2.216, "HSE06": 2.153, "PBEsol": 2.084}], "agreement": {"margin": 0.02, "all methods": {"on_each_member's_sign": {"agree": 10, "disagree": 0}, "on_each_pair's_order": {"agree": 43, "disagree": 0, "too_close_to_tell": 2}}, "HSE06 against r²SCAN": {"on_each_member's_sign": {"agree": 10, "disagree": 0}, "on_each_pair's_order": {"agree": 43, "disagree": 0, "too_close_to_tell": 2}, "mean_difference": -0.0633, "mean_absolute_difference_as_percent_of_the_mean_size": 3.0, "mean_absolute_difference_in_changes_between_members_as_percent_of_their_mean_size": 5.6}, "PBEsol against r²SCAN": {"on_each_member's_sign": {"agree": 10, "disagree": 0}, "on_each_pair's_order": {"agree": 44, "disagree": 0, "too_close_to_tell": 1}, "mean_difference": -0.121, "mean_absolute_difference_as_percent_of_the_mean_size": 5.8, "mean_absolute_difference_in_changes_between_members_as_percent_of_their_mean_size": 5.1}}}, {"quantity": "the work of separation, in J/m²", "methods_and_checks": [{"for": ["0°, Σ3 (111)[1-10] symmetric tilt boundary", "25.2°, Σ3 (441)/(225)[1-10] asymmetric tilt boundary", "29.5°, Σ3 (771)/(113)[1-10] asymmetric tilt boundary", "35.3°, Σ3 (110)/(114)[1-10] asymmetric tilt boundary", "43.3°, Σ3 (55-1)/(117)[1-10] asymmetric tilt boundary", "62.1°, Σ3 (77-5)/(-1 -1 11)[1-10] asymmetric tilt boundary", "70.5°, Σ3 (11-1)/(-1-15)[1-10] asymmetric tilt boundary", "80.0°, Σ3 (55-7)/(-1-13)[1-10] asymmetric tilt boundary", "90°, Σ3 (112)[1-10] symmetric tilt boundary"], "about": "DFT at 0 K in the DFT code, on the lowest form that a search with potentials found, but for any that was set aside. r²SCAN relaxed it, and HSE06 and PBEsol are single points, scaled to their own bulk volumes. The boundary has the crystal's own composition. The parted faces keep the boundary's repeat, or a small multiple of it, with no larger reconstruction, and may keep part of the boundary. A larger repeat or a further search may find a weaker cut. Too few measurements could be compared to pass or fail our energies of oxides' boundaries. The mean error of r²SCAN was 0.83 J/m² for 2 loosely measured polycrystals, MgO and Al₂O₃ (45% of their size). Two or three ordered boundaries stood for each."}, {"for": ["54.7°, Σ3 (22-1)/(001)[1-10] asymmetric tilt boundary"], "about": "DFT at 0 K in the DFT code, on the lowest form that a search with potentials found, but for any that was set aside. r²SCAN relaxed it, and HSE06 and PBEsol are single points, scaled to their own bulk volumes. The boundary has the crystal's own composition. The parted faces keep the boundary's repeat, with no larger reconstruction, and may keep part of the boundary. A larger repeat or a further search may find a weaker cut. Too few measurements could be compared to pass or fail our energies of oxides' boundaries. The mean error of r²SCAN was 0.83 J/m² for 2 loosely measured polycrystals, MgO and Al₂O₃ (45% of their size). Two or three ordered boundaries stood for each."}], "members": [{"member": "0°, Σ3 (111)[1-10] symmetric tilt boundary", "r²SCAN": 4.37, "HSE06": 4.07, "PBEsol": 4.09}, {"member": "25.2°, Σ3 (441)/(225)[1-10] asymmetric tilt boundary", "r²SCAN": 2.87, "HSE06": 2.63, "PBEsol": 2.69}, {"member": "29.5°, Σ3 (771)/(113)[1-10] asymmetric tilt boundary", "r²SCAN": 2.66, "HSE06": 2.44, "PBEsol": 2.5}, {"member": "35.3°, Σ3 (110)/(114)[1-10] asymmetric tilt boundary", "r²SCAN": 2.14, "HSE06": 1.92, "PBEsol": 2.0}, {"member": "43.3°, Σ3 (55-1)/(117)[1-10] asymmetric tilt boundary", "r²SCAN": 1.97, "HSE06": 1.79, "PBEsol": 1.84}, {"member": "54.7°, Σ3 (22-1)/(001)[1-10] asymmetric tilt boundary", "r²SCAN": 1.2, "HSE06": 1.04, "PBEsol": 1.11}, {"member": "62.1°, Σ3 (77-5)/(-1 -1 11)[1-10] asymmetric tilt boundary", "note": "Few or none of the search's random starts led straight to this form, so a lower one may well exist.", "r²SCAN": 1.8, "HSE06": 1.62, "PBEsol": 1.68}, {"member": "70.5°, Σ3 (11-1)/(-1-15)[1-10] asymmetric tilt boundary", "r²SCAN": 1.62, "HSE06": 1.42, "PBEsol": 1.5}, {"member": "80.0°, Σ3 (55-7)/(-1-13)[1-10] asymmetric tilt boundary", "r²SCAN": 2.55, "HSE06": 2.36, "PBEsol": 2.36}, {"member": "90°, Σ3 (112)[1-10] symmetric tilt boundary", "note": "On average its cut runs about 2 Å to one side of the boundary's plane, so one face may keep most or all of the boundary.", "r²SCAN": 2.17, "HSE06": 1.93, "PBEsol": 2.04}], "agreement": {"margin": 0.04, "all methods": {"on_each_member's_sign": {"agree": 10, "disagree": 0}, "on_each_pair's_order": {"agree": 44, "disagree": 0, "too_close_to_tell": 1}}, "HSE06 against r²SCAN": {"on_each_member's_sign": {"agree": 10, "disagree": 0}, "on_each_pair's_order": {"agree": 44, "disagree": 0, "too_close_to_tell": 1}, "mean_difference": -0.213, "mean_absolute_difference_as_percent_of_the_mean_size": 9.1, "mean_absolute_difference_in_changes_between_members_as_percent_of_their_mean_size": 4.8}, "PBEsol against r²SCAN": {"on_each_member's_sign": {"agree": 10, "disagree": 0}, "on_each_pair's_order": {"agree": 44, "disagree": 0, "too_close_to_tell": 1}, "mean_difference": -0.154, "mean_absolute_difference_as_percent_of_the_mean_size": 6.6, "mean_absolute_difference_in_changes_between_members_as_percent_of_their_mean_size": 6.0}}}, {"quantity": "the excess volume, in Å³/Å²", "methods_and_checks": [{"for": ["0°, Σ3 (111)[1-10] symmetric tilt boundary", "25.2°, Σ3 (441)/(225)[1-10] asymmetric tilt boundary", "29.5°, Σ3 (771)/(113)[1-10] asymmetric tilt boundary", "35.3°, Σ3 (110)/(114)[1-10] asymmetric tilt boundary", "43.3°, Σ3 (55-1)/(117)[1-10] asymmetric tilt boundary", "62.1°, Σ3 (77-5)/(-1 -1 11)[1-10] asymmetric tilt boundary", "70.5°, Σ3 (11-1)/(-1-15)[1-10] asymmetric tilt boundary", "80.0°, Σ3 (55-7)/(-1-13)[1-10] asymmetric tilt boundary", "90°, Σ3 (112)[1-10] symmetric tilt boundary"], "about": "DFT at 0 K in the DFT code, on the lowest form that a search with potentials found, but for any that was set aside. r²SCAN relaxed it, and HSE06 and PBEsol are single points, scaled to their own bulk volumes. The boundary has the crystal's own composition. The parted faces keep the boundary's repeat, or a small multiple of it, with no larger reconstruction, and may keep part of the boundary. A larger repeat or a further search may find a weaker cut. Too few measurements could be compared to pass or fail our energies of oxides' boundaries. The mean error of r²SCAN was 0.83 J/m² for 2 loosely measured polycrystals, MgO and Al₂O₃ (45% of their size). Two or three ordered boundaries stood for each."}, {"for": ["54.7°, Σ3 (22-1)/(001)[1-10] asymmetric tilt boundary"], "about": "DFT at 0 K in the DFT code, on the lowest form that a search with potentials found, but for any that was set aside. r²SCAN relaxed it, and HSE06 and PBEsol are single points, scaled to their own bulk volumes. The boundary has the crystal's own composition. The parted faces keep the boundary's repeat, with no larger reconstruction, and may keep part of the boundary. A larger repeat or a further search may find a weaker cut. Too few measurements could be compared to pass or fail our energies of oxides' boundaries. The mean error of r²SCAN was 0.83 J/m² for 2 loosely measured polycrystals, MgO and Al₂O₃ (45% of their size). Two or three ordered boundaries stood for each."}], "members": [{"member": "0°, Σ3 (111)[1-10] symmetric tilt boundary", "r²SCAN": 0.12}, {"member": "25.2°, Σ3 (441)/(225)[1-10] asymmetric tilt boundary", "r²SCAN": 0.36}, {"member": "29.5°, Σ3 (771)/(113)[1-10] asymmetric tilt boundary", "r²SCAN": 0.42}, {"member": "35.3°, Σ3 (110)/(114)[1-10] asymmetric tilt boundary", "r²SCAN": 0.46}, {"member": "43.3°, Σ3 (55-1)/(117)[1-10] asymmetric tilt boundary", "r²SCAN": 0.61}, {"member": "54.7°, Σ3 (22-1)/(001)[1-10] asymmetric tilt boundary", "r²SCAN": 0.91}, {"member": "62.1°, Σ3 (77-5)/(-1 -1 11)[1-10] asymmetric tilt boundary", "note": "Few or none of the search's random starts led straight to this form, so a lower one may well exist.", "r²SCAN": 0.85}, {"member": "70.5°, Σ3 (11-1)/(-1-15)[1-10] asymmetric tilt boundary", "r²SCAN": 0.88}, {"member": "80.0°, Σ3 (55-7)/(-1-13)[1-10] asymmetric tilt boundary", "r²SCAN": 0.94}, {"member": "90°, Σ3 (112)[1-10] symmetric tilt boundary", "note": "On average its cut runs about 2 Å to one side of the boundary's plane, so one face may keep most or all of the boundary.", "r²SCAN": 0.71}]}]}